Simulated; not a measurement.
{"formula": "Ca4Ir8As7", "space_group": "P2_1/m", "property": "relaxed structure and formation energy", "method": {"name": "r²SCAN", "program": "our DFT code", "known_error": "On compounds other than oxides and halides in our tests, it missed measured formation enthalpies by 0.06 eV per atom and volumes by 1.6% on average. Its competing phases and elements may have used any of our builds. Put on one zero, their energies agreed within 0.13 meV per atom in nine of ten, but about one magnetic run in fifty ended in another state."}, "notes": ["A learned potential took the relaxation's first steps, and DFT finished it. No distortion of lower symmetry was looked for, except any that an order of spins or orbitals brings, so the crystal may be unstable against one.", "The values with spin–orbit coupling rest on a further run, with no atom moved. All the others leave it out. In our tests on six compounds, our DFT code and VASP differed by 0.01 eV per atom on average in the coupling's effect on the formation energy.", "The hull is built from a list of measured and predicted phases of these elements, in the same method. Most of those were relaxed by a learned potential and then loosely by DFT, which in a few left the potential's cell as it was.", "In our tests the cohesive energies of 22 transition metals missed by 0.4 eV per atom on average, and a compound carries its elements' errors in proportion.", "The states at the Fermi level are averaged over about 0.1 eV.", "A label such as Ca1 counts that element's sites, in the structure's order.", "The formation energy is relative to fcc Ca, fcc Ir and black As (not its usual form).", "Our list of phases has no other structure of this formula, so none was compared."], "values": {"formation_energy_eV_per_atom": -0.728, "energy_above_hull_meV_per_atom": 0, "cohesive_energy_eV_per_atom": 5.22, "band_gap_eV": 0.0, "states_at_fermi_level_per_eV_per_atom": 0.42, "unenhanced_sommerfeld_coefficient_mJ_per_K2_per_mol_of_atoms": 1.0, "density_g_per_cm3": 10.43, "volume_Å3_per_atom": 18.63, "magnetic_order": "none", "formation_energy_with_spin_orbit_eV_per_atom": -0.711, "band_gap_with_spin_orbit_eV": 0.0, "states_at_fermi_level_with_spin_orbit_per_eV_per_atom": 0.41, "dimensions_of_bonding": 3, "is_polar": false, "nearest_neighbours_Å": {"Ir–As": 2.36, "Ca–As": 2.88}, "neighbours": {"Ca1": "6 As (2 at 3.10 and 4 at 3.11 Å) [CaAs₆ trigonal prism; 1 more As at 3.81 Å]", "Ca2": "8 As at 2.88 to 3.59 Å and 6 Ir at 3.15 to 3.42 Å [1 more As at 4.07 Å]", "Ca3": "6 As (2 at 3.07, 2 at 3.10 and 2 at 3.13 Å) and 9 Ir at 3.13 to 3.30 Å [CaAs₆ trigonal prism; 1 more As at 3.84 Å]", "Ca4": "7 As at 2.97 to 3.41 Å and 6 Ir at 3.14 to 3.44 Å", "Ir1 and Ir5": "4 As at 2.45 to 2.55 Å and 4 Ir at 2.82 to 2.90 Å [IrAs₄ tetrahedron, angles 107 to 115°]", "Ir2": "3 As (1 at 2.36, 1 at 2.40 and 1 at 2.43 Å) [IrAs₃ trigonal plane]", "Ir3, Ir4, Ir6 and Ir7": "4 As at 2.40 to 2.48 Å and 2 Ir at 2.82 to 2.90 Å [IrAs₄, with angles of 93 to 130°]", "Ir8": "4 As (3 at 2.47 and 1 at 2.52 Å), 4 Ir (2 at 2.85 and 2 at 2.86 Å) and 2 Ca at 3.17 and 3.25 Å [IrAs₄ tetrahedron]", "As1 and As2": "5 Ir at 2.40 to 2.52 Å and 4 Ca at 3.07 to 3.16 Å", "As3": "4 Ir (1 at 2.40, 2 at 2.41 and 1 at 2.55 Å) and 4 Ca (2 at 3.31 and 2 at 3.45 Å)", "As4": "4 Ir (1 at 2.36, 2 at 2.40 and 1 at 2.48 Å) and 4 Ca (2 at 3.10 and 2 at 3.41 Å)", "As5": "5 Ir (1 at 2.41, 1 at 2.47 and 3 at 2.51 Å) and 4 Ca (2 at 3.13 and 2 at 3.53 Å)", "As6 and As7": "4 Ir at 2.41 to 2.47 Å and 3 Ca at 2.88 to 3.11 Å"}, "lowest_mixture_of_other_formulas": [{"formula": "Ca4Ir7As6", "space_group": "Im-3m", "share_of_atoms": 0.895, "formation_energy_eV_per_atom": -0.743, "structure_is_by_analogy": true}, {"formula": "IrAs2", "space_group": "P2_1/c", "share_of_atoms": 0.079, "formation_energy_eV_per_atom": -0.555, "structure_is_from": "the Materials Project"}, {"formula": "Ir", "share_of_atoms": 0.026}], "energy_above_that_mixture_meV_per_atom": -19}, "measured": ["Measured at an unlisted temperature: a = 12.987 Å, b = 4.070 Å, c = 13.470 Å and β = 98.14° (Löhken and Mewis, Zeitschrift für anorganische und allgemeine Chemie 630, 2418, 2004; COD 1534673). The relaxed volume is 0.4% larger. In the measured cell, the relaxed fractional coordinates put every atom within 0.03 Å of its measured place.", "Measured: volume 18.55 Å³/atom (diffraction)."], "structure": {"cell": {"a": 12.969, "b": 4.08, "c": 13.518, "beta": 98.28}, "sites": [["Ca", "2e", 0.0146, 0.25, 0.2094], ["Ca", "2e", 0.601, 0.25, 0.7029], ["Ca", "2e", 0.7139, 0.25, 0.0665], ["Ca", "2e", 0.7884, 0.25, 0.394], ["Ir", "2e", 0.0551, 0.25, 0.4521], ["Ir", "2e", 0.1646, 0.25, 0.7707], ["Ir", "2e", 0.2214, 0.25, 0.0997], ["Ir", "2e", 0.421, 0.25, 0.5019], ["Ir", "2e", 0.4854, 0.25, 0.9272], ["Ir", "2e", 0.5545, 0.25, 0.2198], ["Ir", "2e", 0.8417, 0.25, 0.639], ["Ir", "2e", 0.9246, 0.25, 0.9724], ["As", "2e", 0.0304, 0.25, 0.6282], ["As", "2e", 0.1089, 0.25, 0.9345], ["As", "2e", 0.2443, 0.25, 0.4202], ["As", "2e", 0.3477, 0.25, 0.7799], ["As", "2e", 0.4041, 0.25, 0.0851], ["As", "2e", 0.5599, 0.25, 0.3987], ["As", "2e", 0.809, 0.25, 0.8106]], "relaxed_in": "r²SCAN", "before_relaxation": {"source": "a measured one from the Crystallography Open Database", "space_group": "P2_1/m", "cell": {"a": 12.987, "b": 4.07, "c": 13.47, "beta": 98.14}, "sites": [["Ca", "2e", 0.0155, 0.25, 0.2095], ["Ca", "2e", 0.6022, 0.25, 0.7024], ["Ca", "2e", 0.7143, 0.25, 0.0666], ["Ca", "2e", 0.7873, 0.25, 0.3951], ["Ir", "2e", 0.0551, 0.25, 0.4523], ["Ir", "2e", 0.1657, 0.25, 0.7705], ["Ir", "2e", 0.2203, 0.25, 0.0991], ["Ir", "2e", 0.4206, 0.25, 0.5016], ["Ir", "2e", 0.4862, 0.25, 0.9271], ["Ir", "2e", 0.5533, 0.25, 0.2189], ["Ir", "2e", 0.8427, 0.25, 0.639], ["Ir", "2e", 0.9254, 0.25, 0.972], ["As", "2e", 0.0313, 0.25, 0.6289], ["As", "2e", 0.1089, 0.25, 0.9336], ["As", "2e", 0.2444, 0.25, 0.4195], ["As", "2e", 0.3479, 0.25, 0.7785], ["As", "2e", 0.403, 0.25, 0.0854], ["As", "2e", 0.5598, 0.25, 0.3982], ["As", "2e", 0.8096, 0.25, 0.8106]]}}, "notes_on_the_results": {"notes": ["Through its 6 to 8 As, each Ca shares faces with 2 Ca and 0 to 4 Ir, edges with 2 to 5 Ca and 5 to 9 Ir, and corners with 6 to 8 Ca and 10 to 12 Ir. Through its 3 to 4 As, each Ir shares faces with 0 to 3 Ca, edges with 1 to 6 Ca and 0 to 4 Ir, and corners with 1 to 8 Ca and 7 to 11 Ir (Ir–As–Ir 104 to 143°).", "The relaxed crystal is itself among the listed phases, one from the Materials Project, and the Materials Project or the COD lists a sample in its space group.", "No lower state came from starting with parallel spins."]}, "run_times": {"relaxation_and_ground_state": ["The learned potential PET-MAD, first guess at the structure, which DFT may not use (38 atoms): 16 s on 4 vCPUs (AMD EPYC).", "Our DFT code, r²SCAN single point, 5 runs (38 atoms): from 20 s (56 k-points, light settings) to 54 s (126 k-points) on 16 vCPUs (AMD EPYC), summing to 3.0 min.", "Our DFT code, r²SCAN relaxation (38 atoms, 60 k-points, 6 steps): 52 s on 16 vCPUs (AMD EPYC).", "Our DFT code, r²SCAN single point with band energies (38 atoms, 64 k-points, bands at 124 k-points): 1.7 min on 16 vCPUs (AMD EPYC).", "Our DFT code, r²SCAN single point with density of states (38 atoms, 30 k-points, 240-point k-mesh for the density of states): 57 s on 16 vCPUs (AMD EPYC).", "Our DFT code, r²SCAN+SOC single point with density of states (38 atoms, 30 k-points, 240-point k-mesh for the density of states): 3.8 min on 16 vCPUs (AMD EPYC).", "Together these used 2.8 vCPU-hours."]}}